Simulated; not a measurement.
{"formula": "NaBeSb", "space_group": "P6_3/mmc", "property": "Seebeck coefficient against doping and temperature", "of": {"carriers": "electrons"}, "method": {"name": "Boltzmann equation at a constant relaxation time, on HSE06's bands with spin–orbit coupling, as our own script fitted them to its levels and r²SCAN's", "program": "Our DFT code and BoltzTraP2 26.3.1", "known_error": "In our only tests with gaps over 1 eV in r²SCAN, on three oxides and TiCoSb, whose gaps reach 2.2 eV, it fell short of all 14 measured coefficients, typically by a third. Our checks add no k-points between the lines that a note describes, so a value can occasionally be off by several times what they show, above all where many bands cross near an edge, as in a supercell."}, "notes": ["Each mass is that of one parabolic band with as many electrons and the same conductivity or Seebeck coefficient.", "The values without an axis are for grains of all orientations side by side.", "While one sign of carrier conducts, the coefficient depends on how the relaxation time changes with energy, and not on its length. The second set of values has scattering in proportion to the density of states, which in doped crystals missed measurements by more, nearly always falling short, and sometimes had the wrong sign.", "Doping only moves the Fermi level in the static crystal's bands, which is crude at 10²¹ per cm³. Phonon drag and polarons are left out, and whether the crystal can be so doped or so heated isn't calculated.", "The remaining notes are on the crystal's structure and ground state.", "The gap in r²SCAN is typically 20 to 30% too narrow, by our tests.", "With spin–orbit coupling a gap in r²SCAN is usually too narrow, so it needn't be nearer the real one than the gap without."], "caution": "Some of these results are doubtful; see the notes after them.", "structure": {"cell": {"a": 4.153, "c": 9.283}, "sites": [["Na", "2a", 0, 0, 0], ["Be", "2c", "1/3", "2/3", 0.25], ["Sb", "2d", "1/3", "2/3", 0.75]], "relaxed_in": "r²SCAN", "starting_structure": "a measured one from the Crystallography Open Database"}, "values": {"net_doping_per_cm3": [1e+18, 1e+19, 1e+20, 1e+21], "seebeck_coefficient_microvolt_per_K": {"300 K": [-574, -377, -190, -67], "600 K": [-675, -477, -283, -120], "900 K": [-726, -533, -337, -156]}, "seebeck_coefficient_with_scattering_by_density_of_states_microvolt_per_K": {"300 K": [-521, null, null, -33], "600 K": [-613, -415, -223, -81], "900 K": [-651, -478, -285, -126]}, "seebeck_coefficient_by_axis_microvolt_per_K": {"a": {"300 K": [-578, -381, -195, -68], "600 K": [-680, -482, -288, -121], "900 K": [-727, -537, -340, -157]}, "c": {"300 K": [null, null, null, null], "600 K": [null, null, null, null], "900 K": [null, null, null, -153]}}, "conductivity_over_relaxation_time_1e18_per_ohm_m_s": {"300 K": [null, null, 6.0, 52], "600 K": [0.057, 0.57, 5.6, 51], "900 K": [0.054, 0.53, 5.3, 50]}, "conductivity_over_relaxation_time_by_axis_1e18_per_ohm_m_s": {"a": {"300 K": [0.053, 0.53, 5.3, 50], "600 K": [0.051, 0.51, 5.1, 48], "900 K": [0.05, 0.49, 4.9, 47]}, "c": {"300 K": [null, null, null, null], "600 K": [null, null, null, null], "900 K": [null, null, null, 56]}}, "undoped_seebeck_coefficient_microvolt_per_K": {"600 K": null, "900 K": null}, "undoped_seebeck_coefficient_with_scattering_by_density_of_states_microvolt_per_K": {"600 K": 888, "900 K": 584}, "undoped_seebeck_coefficient_by_axis_microvolt_per_K": {"a": {"600 K": 427, "900 K": 258}, "c": {"600 K": null, "900 K": -860}}, "undoped_conductivity_over_relaxation_time_1e18_per_ohm_m_s": {"600 K": 4.8e-05, "900 K": 0.0054}, "undoped_conductivity_over_relaxation_time_by_axis_1e18_per_ohm_m_s": {"a": {"600 K": 6e-05, "900 K": 0.0067}, "c": {"600 K": null, "900 K": 0.0029}}, "undoped_carriers_of_each_sign_per_cm3": {"600 K": 350000000000000.0, "900 K": 4.3e+16}, "fermi_level_above_the_conduction_band_bottom_eV": {"300 K": [-0.11, -0.05, 0.03, 0.17], "600 K": [-0.27, -0.15, -0.03, 0.15], "900 K": [-0.46, -0.28, -0.1, 0.13]}, "conductivity_mass_in_electron_masses": {"300 K": [null, null, 0.47, 0.54], "600 K": [0.5, 0.5, 0.5, 0.55], "900 K": [0.53, 0.53, 0.53, 0.56]}, "seebeck_mass_in_electron_masses": {"300 K": [1.9, 1.9, 1.9, 2.3], "600 K": [2.0, 2.0, 2.1, 2.3], "900 K": [2.1, 2.1, 2.1, 2.1]}, "highest_power_factor_over_relaxation_time_1e10_W_per_m_K2_s": {"300 K": null, "600 K": 74, "900 K": 120}, "doping_at_that_power_factor_per_cm3": {"300 K": null, "600 K": 9e+20, "900 K": 1e+21}, "seebeck_coefficient_at_that_power_factor_microvolt_per_K": {"300 K": null, "600 K": -125, "900 K": -156}, "gap_of_these_bands_eV": 1.27}, "ground_state": {"method": "r²SCAN", "program": "our DFT code", "energy_above_hull_meV_per_atom": 3, "magnetic_order": "none"}, "notes_on_the_results": {"notes": ["The bands are r²SCAN's, corrected by a fit to HSE06's own levels at 44 k-points. Near the edges the fit misses a point that is left out of it by about 1 meV, on average.", "The bands have a gap of 1.27 eV, against a gap of 1.03 eV in r²SCAN with spin–orbit coupling.", "Within 0.3 eV of their bottom, the conduction bands have minima at a point near k = (0.5, 0, 0.29) (6 valleys). Here k is in the reciprocal axes of the conventional cell. Valleys with a barrier of under 15 meV between them count as one. Where two bands cross, the interpolation can make the crossing look like a valley.", "The sums count the calculated bands' states within 1.2 eV of the band edges, with BoltzTraP2's limit on the Fermi function's argument (fd._FD_XMAX) set to 60. For the second set, our script finds the mean squared velocity at each energy in bins of 0.005 meV, on up to eight randomly shifted k-meshes.", "BoltzTraP2 interpolated the bands from 907 k-points that symmetry leaves distinct, and misses further points near the edges by about 1 meV. The crystal's lattice planes lie up to 9.3 Å apart, so each k-point near a band edge was put on a line of 16 across the zone, at right angles to those planes. As a check, the sums were repeated with lines of half as many, and with a Fourier series that is smoother from one line to the next, each time with other random shifts. That changes the given tables of Seebeck coefficients and conductivities by 5% or less, with a coefficient's size taken as at least 86 μV/K and at most 500. Any that it changes by over 5%, or doesn't give, is null, as is an axis's coefficient wherever its conductivity is. So is any mass or power factor that rests on one, or itself changes by over 10%, or whose best doping isn't settled.", "At 900 K and light doping, the undoped crystal's own electrons and holes shrink the second set's values. Those values then hang on the gap.", "The undoped values hang on the gap, and the coefficient above all on the assumption that electrons and holes have the same relaxation time. At 600 and 900 K they hold only for a perfect crystal, since a real one's defects can outnumber so few carriers. At 300 K so few carriers cross the gap that they aren't given.", "The highest power factor is sought among the dopings of 10¹⁷ to 10²¹ per cm³ that give the coefficient the carriers' own sign, and leave the Fermi level within 0.5 eV of the gap. At 900 K it is still rising at one of those limits.", "The remaining notes are on the crystal's structure and ground state.", "Only estimates put some other structures of this formula higher, so one may still be lower. They rest partly on a stored DFT result in VASP's r²SCAN+D3, shifted by a fit to the scale of our DFT code's r²SCAN, and partly on a structure that a learned potential relaxed, and DFT didn't."]}, "run_times": {"this_property": ["Our DFT code, r²SCAN+SOC single point with band energies, 4 runs (6 atoms, 108 k-points): from 5 s (bands at 36 k-points) to 13 s (bands at 123 k-points) on 16 vCPUs (AMD EPYC), summing to 33 s.", "Our DFT code, r²SCAN+SOC single point with band energies, 2 runs (6 atoms, 108 k-points): 7 s (bands at 10 k-points) and 8 s (bands at 7 k-points) on 4 vCPUs (AMD EPYC).", "Gaussian-process model of a hybrid's correction to the bands, 3 runs: 1 to 2 s each on 4 vCPUs (AMD EPYC), summing to 4 s.", "Our DFT code, HSE06+SOC single point with band energies, 2 runs (6 atoms, 75 k-points, light settings): 54 s (bands at 15 k-points) and 61 s (bands at 19 k-points) on 16 vCPUs (AMD EPYC).", "Our DFT code, r²SCAN+SOC single point with band energies, 3 runs (6 atoms, 108 k-points): from 30 s (bands at 196 k-points) to 32 s (bands at 195 k-points) on 16 vCPUs (Intel Xeon), summing to 92 s.", "BoltzTraP2, band interpolation and Boltzmann transport, 3 runs (6 atoms, 6 bands): from 31 s to 47 s (both of those: 907 irreducible k-points) on 4 vCPUs (AMD EPYC), summing to 2.0 min.", "BoltzTraP2, band interpolation and search for valleys (6 atoms, 6 bands, 327 irreducible k-points): 16 s on 4 vCPUs (AMD EPYC).", "Together these used 74 vCPU-minutes."]}}